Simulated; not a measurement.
{"formula": "NaCuZr2F11", "space_group": "P-1", "property": "electric field gradients and quadrupole couplings", "method": {"name": "r²SCAN+U (U = 3 eV on Cu)", "program": "dft", "known_error": "In our tests on 74 crystals, none a known magnet or with a U, 83 quadrupole couplings lay typically 10% from the measured ones, but small ones can be far off, and in four salts with nearly degenerate d orbitals Fe's Mössbauer splittings were mostly 1.6 to 3 times too large."}, "notes": ["The gradients are for atoms at rest. Vzz is the tensor's principal value of largest size. A coupling is the size of eQVzz/h, for the isotope's tabulated quadrupole moment Q (Stone, IAEA, INDC(NDS)-0833, 2021). A site's number counts its element's sites in the structure's order.", "The gradients are those of the magnetic state, whose order, uneven filling of the orbitals or slight distortion can give a site a gradient or an asymmetry that the structure's symmetry forbids. Where it makes a site's atoms differ, the largest is given. An NQR line leaves out the hyperfine field of that order, which would split it.", "The remaining notes are on the crystal's structure and ground state.", "In our tests on five chlorides and bromides, the gap in r²SCAN with a U was up to 1.5 eV too narrow. We have tested no fluoride, whose gap may be several eV too narrow.", "r²SCAN+U can choose the wrong magnetic order, or give one to a crystal that really has none."], "caution": "The crystal's structure or ground state is in some doubt; see the notes after the results.", "structure": {"cell": {"a": 5.44, "b": 5.768, "c": 7.669, "alpha": 110.64, "beta": 96.41, "gamma": 106.45}, "sites": [["Na", "1a", 0, 0, 0], ["Cu", "1g", 0, 0.5, 0.5], ["Zr", "2i", 0.4861, 0.2677, 0.7637], ["F", "1f", 0.5, 0, 0.5], ["F", "2i", 0.2004, 0.9286, 0.7205], ["F", "2i", 0.203, 0.3786, 0.6509], ["F", "2i", 0.2521, 0.5088, 0.346], ["F", "2i", 0.2256, 0.8021, 0.1139], ["F", "2i", 0.3598, 0.3305, 0.0277]], "relaxed_in": "r²SCAN+U (U = 3 eV on Cu)", "starting_structure": "a calculated one from the Materials Project"}, "values": {"sites": {"Na": {"Vzz_1e21_V_per_m2": 1.42, "asymmetry": 0.38, "isotope": "23Na", "quadrupole_coupling_size_MHz": 3.57, "highest_NQR_line_MHz": 1.83}, "Cu": {"Vzz_1e21_V_per_m2": -25.3, "asymmetry": 0.35, "Vzz_axis": "at 88° to its shortest bond (to F)", "isotope": "63Cu", "quadrupole_coupling_size_MHz": 135, "highest_NQR_line_MHz": 68.6}, "Zr": {"Vzz_1e21_V_per_m2": 6.52, "asymmetry": 0.46, "isotope": "91Zr", "quadrupole_coupling_size_MHz": 27.7, "highest_NQR_line_MHz": 8.02}, "F1": {"Vzz_1e21_V_per_m2": 9.17, "asymmetry": 0.62}, "F2": {"Vzz_1e21_V_per_m2": 5.66, "asymmetry": 0.14}, "F3": {"Vzz_1e21_V_per_m2": 9.19, "asymmetry": 0.12}, "F4": {"Vzz_1e21_V_per_m2": 10.7, "asymmetry": 0.13}, "F5": {"Vzz_1e21_V_per_m2": 2.78, "asymmetry": 0.15}, "F6": {"Vzz_1e21_V_per_m2": 4.98, "asymmetry": 0.28}}}, "ground_state": {"method": "r²SCAN+U", "program": "dft", "energy_above_hull_meV_per_atom": 11, "magnetic_order": "ferromagnetic", "kind_of_order_is_decided_in_this_method": false}, "notes_on_the_results": {"notes": ["By Löwdin's projections, Cu's d orbitals hold 9.12 electrons, and dxy + dx²−y² − (dxz + dyz)/2 − dz² is −0.80, with z along the axis of Vzz. These counts move charge from anions to cations, so they compare only between sites with like neighbours, and to about 0.03 electron. A positive imbalance makes Vzz more positive, but uneven p orbitals, which aren't counted, often outweigh it.", "The remaining notes are on the crystal's structure and ground state.", "The magnetic order is undecided, since the lowest states are too close to rank with confidence.", "The electrons with a U may settle in several states, and this is the lowest that a search found in this cell."]}, "run_times": {"this_property": ["r²SCAN+U single point with electric field gradients (15 atoms, 240 k-points, spin-polarised): 58 s on 16 vCPUs (AMD EPYC).", "r²SCAN+U single point (15 atoms, 240 k-points, spin-polarised): 73 s on 16 vCPUs (AMD EPYC).", "Together these used 35 vCPU-minutes."]}}